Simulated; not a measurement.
{"formula": "ScPd5", "space_group": "Cmmm", "property": "plasma frequency and Fermi velocity", "method": {"name": "r²SCAN", "program": "The DFT code and BoltzTraP2 26.3.1", "known_error": "In our tests on 28 metals, its plasma frequencies missed the measured ones by 13% in the median and were mostly too high, most of all in the magnets Fe and FeSn, at 1.7 and 2.6 times the measured."}, "notes": ["BoltzTraP2 interpolated the bands from 342 irreducible k-points. The sums over the Fermi surface are at 300 K, without spin–orbit coupling. The plasma frequency is Drude's, unscreened. All electrons are taken to have one mean free path λ, which isn't calculated. Correlations that make electrons heavier are left out."], "values": {"plasma_frequency_eV": 4.6, "rms_fermi_velocity_1e5_m_per_s": 4.42, "resistivity_times_mean_free_path_1e-16_ohm_m2": 11.7, "lowest_plasma_frequency_eV": 4.2, "highest_plasma_frequency_eV": 4.94, "resistivity_times_mean_free_path_along_best_axis_1e-16_ohm_m2": 10.7, "resistivity_times_mean_free_path_along_worst_axis_1e-16_ohm_m2": 13.5}, "structure": {"cell": {"a": 3.932, "b": 11.884, "c": 3.962}, "sites": [["Sc", "2a", 0, 0, 0], ["Pd", "2c", 0.5, 0, 0.5], ["Pd", "4i", 0, 0.3344, 0], ["Pd", "4j", 0, 0.1673, 0.5]], "relaxed_in": "r²SCAN", "starting_structure": "a calculated one from the Open Quantum Materials Database"}, "ground_state": {"method": "r²SCAN", "program": "dft", "energy_above_hull_meV_per_atom": 0, "magnetic_order": "none"}, "notes_on_the_results": {"notes": ["The plasma frequency is 4.94 eV along c, 4.64 along a and 4.20 along b, with a root mean square of 4.60. On their own k-mesh, these sums have 0.64 states per eV and atom at the Fermi level.", "The resistivity times λ is 10.7 × 10⁻¹⁶ Ω m² along a, 11.2 along c and 13.5 along b, with a harmonic mean of 11.7."]}, "run_times": {"this_property": ["r²SCAN single point with band energies, 2 runs (6 atoms, 480 k-points): 18 s (bands at 149 k-points) and 22 s (bands at 320 k-points) on 4 vCPUs (AMD EPYC).", "r²SCAN single point with band energies (6 atoms, 480 k-points, bands at 342 k-points): 8 s on 16 vCPUs (AMD EPYC).", "BoltzTraP2, band interpolation and Boltzmann transport, 2 runs (6 atoms, 6 bands): 7 s (342 irreducible k-points) and 10 s (149 irreducible k-points) on 4 vCPUs (Intel Xeon).", "Together these used 5.9 vCPU-minutes."]}}